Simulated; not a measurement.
{"formula": "MgMoO4", "space_group": "C2/m", "property": "relaxed structure and ground state", "method": {"name": "PBE+D3", "program": "dft", "in_general": "The crystal is relaxed with density functional theory in a plane-wave PAW code, using PBE+D3, with spin. That is PBE, a GGA functional, with the D3(BJ) correction for dispersion forces. DFT starts from a learned potential's guess (PET-MAD or PET-OMat) where that lies near the starting structure, and from the starting structure too where the guess goes far. A few collinear magnetic orders are tried wherever a moment survives, and the relaxation keeps the starting symmetry unless such an order lowers it. All this is at 0 K, for perfectly ordered crystals, without zero-point energy, spin–orbit coupling or a Hubbard U."}, "caution": "Some of these results are doubtful; see the notes after them.", "structure": {"cell": {"a": 10.317, "b": 9.316, "c": 7.054, "beta": 106.9}, "sites": [["Mg", "4g", 0, 0.179, 0], ["Mg", "4i", 0.2012, 0, 0.3578], ["Mo", "4h", 0, 0.2503, 0.5], ["Mo", "4i", 0.2707, 0, 0.9056], ["O", "4i", 0.1404, 0, 0.0388], ["O", "4i", 0.2015, 0, 0.6459], ["O", "8j", 0.0424, 0.1527, 0.3041], ["O", "8j", 0.1338, 0.3439, 0.027], ["O", "8j", 0.1418, 0.3559, 0.6093]], "relaxed_in": "PBE+D3", "starting_structure": "a measured one from the Crystallography Open Database", "before_relaxation": {"space_group": "C2/m", "cell": {"a": 10.157, "b": 9.246, "c": 7.03, "beta": 105.9}, "sites": [["Mg", "4g", 0, 0.1766, 0], ["Mg", "4i", 0.1986, 0, 0.3593], ["Mo", "4h", 0, 0.2534, 0.5], ["Mo", "4i", 0.2712, 0, 0.9047], ["O", "4i", 0.1393, 0, 0.0383], ["O", "4i", 0.2003, 0, 0.6318], ["O", "8j", 0.0387, 0.1513, 0.3036], ["O", "8j", 0.1309, 0.3482, 0.0225], ["O", "8j", 0.1342, 0.3573, 0.6113]]}}, "values": {"volume_Å3_per_atom": 13.52, "density_g_per_cm3": 3.77, "formation_energy_eV_per_atom": -2.344, "band_gap_eV": 3.69, "least_direct_gap_eV": 3.71, "magnetic_order": "none"}, "measured": ["Measured at 293 K: a = 10.157 Å, b = 9.246 Å, c = 7.030 Å and β = 105.90° (Gemmi et al., Journal of Applied Crystallography, 2015; COD 2300504). The relaxed volume is 2.2% larger. In the measured cell, the relaxed fractional coordinates put every atom within 0.10 Å of its measured place."], "notes_on_the_results": {"notes": ["Relaxed MgMoO₄: space group C2/m, 24 atoms in the primitive cell, 13.52 Å³ per atom, 3.77 g/cm³", "Neighbours: Mg1 and Mg2 have 6 O at 2.03 to 2.17 Å [MgO₆ octahedron, angles 80 to 99°]. Mo1 and Mo2 have 4 O at 1.74 to 1.85 Å [MoO₄ tetrahedron, angles 105 to 120°]. O1 has 1 Mo at 1.85 Å and 3 Mg (1 at 2.15 and 2 at 2.17 Å). O2, O4 and O5 have 1 Mo at 1.74 to 1.76 Å and 1 Mg at 2.03 to 2.06 Å. O3 has 1 Mo at 1.81 Å and 2 Mg at 2.08 and 2.12 Å. The shortest Mg–Mg distance is 3.23 Å and Mg–Mo 3.46 Å.", "Formation energy: −2.344 eV per atom, from hcp Mg (space group P6_3/mmc), bcc Mo (space group Im-3m) and O₂ molecules.", "D3's coefficients for Mo aren't steady in this crystal. As its lengths go from 85% to 102%, their change moves D3's energy by 47 meV per atom, by the program s-dftd3. In our tests of HSE06+D3, crystals in which it moved by over 8 meV per atom typically came out 2% larger in volume than in r²SCAN+rVV10, and others 3% smaller. So this cell and its energy may be false.", "Magnetism: no moments survive from a start with parallel spins.", "Band gap (PBE+D3): 3.69 eV, indirect, from the zone-boundary point k = (1, 0, 0) to Γ. The least direct gap is 3.71 eV, at Γ. Here k is in the reciprocal axes of the conventional cell."], "on_the_method": {"caveats": ["D3's coefficients for Mo aren't steady in this crystal. As its lengths go from 85% to 102%, their change moves D3's energy by 47 meV per atom, by the program s-dftd3. In our tests of HSE06+D3, crystals in which it moved by over 8 meV per atom typically came out 2% larger in volume than in r²SCAN+rVV10, and others 3% smaller. So this cell and its energy may be false.", "D3's coefficients change steeply with this crystal's size, which may have given it a false cell, energy, modulus or magnetic order."]}}, "run_times": {"this_calculation": ["PBE+D3 single point, 2 runs (24 atoms): 12 s (36 k-points, spin-polarised) and 19 s (120 k-points) on 4 vCPUs (AMD EPYC).", "PBE+D3 relaxation (24 atoms, 36 k-points, 5 steps): 6 s on 16 vCPUs (AMD EPYC).", "PBE+D3 single point with band energies (24 atoms, 36 k-points, bands at 76 k-points): 17 s on 16 vCPUs (Intel Xeon).", "PBE+D3 single point with band energies, 3 runs (24 atoms, 36 k-points): from 11 s (bands at 20 k-points) to 12 s (bands at 17 k-points) on 4 vCPUs (AMD EPYC), summing to 34 s.", "s-dftd3, D3 dispersion energies at several volumes (24 atoms): 1 s on 4 vCPUs (AMD EPYC).", "Together these used 11 vCPU-minutes."]}}